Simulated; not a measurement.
{"formula": "FeSi", "space_group": "P2_13", "property": "phonon spectrum", "method": {"name": "harmonic phonons by finite displacements in r²SCAN", "program": "The DFT code for the forces and phonopy 4.13 for the interpolation, with our own scripts for the force constants and sums", "known_error": "In our tests on crystals that r²SCAN makes magnetic metals, the highest optical frequency at Γ, without any longitudinal shift, was typically 4% from the measured one and at worst 19% (12 crystals), but it gave a stable ferromagnet (hcp Co) a large imaginary mode in two programs."}, "notes": ["The force constants are from frozen waves at 8 distinct wavevectors, on a superlattice that is at least 8 Å across.", "Its magnetic state has less symmetry than its space group, as has any distortion that comes with it, which can split modes, and where it makes two kinds of one named point, the softer is listed.", "The electrons are smeared by 0.15 eV, which weakens any anomaly that comes from the Fermi surface.", "On a superlattice under 10 Å across the displacements may be off by 5% or more, since it has few of the long waves on which they rest.", "The sums over the modes are given whether or not the crystal survives to each temperature, and leave out anharmonicity, thermal expansion, the electrons' part and the spins' part.", "The k-points can move a metal's low modes far: in our tests a denser mesh raised one by half in one metal, and made a large imaginary one real in another.", "An instability that the Fermi surface causes between the calculated wavevectors could be missed, as could a weak one to a uniform strain.", "The Debye temperature is that of a Debye spectrum with the same mean frequency, and can lie far from the usual one, which rests on the sound waves.", "The dispersion's lines are in the reciprocal axes of the conventional cell, and run from Γ up to the wave that doubles the primitive cell. A point with * is interpolated, which is least sure for the lowest branches, and can make a real mode imaginary. On a superlattice under 10 Å across, a low mode with * can be off by half or more, as one was in our test of HfVGe. The moments make some equivalent directions unlike. Each line is only one of those, and its indices don't say which.", "The remaining notes are on the crystal's structure and ground state.", "r²SCAN can give a metal moments that are too large, or that the real one lacks, and can choose the wrong order."], "caution": "The crystal's structure or ground state is in some doubt; see the notes after the results.", "values": {"has_imaginary_modes": false, "highest_frequency_cm-1": 463, "optical_frequencies_at_gamma_cm-1": [201, 208, 225, 228, 233, 237, 254, 269, 287, 324, 329, 330, 337, 343, 348, 355, 356, 403, 451, 460, 461], "frequencies_at_zone_boundary_cm-1": {"R": [128, 128, 184, 184, 204, 204, 211, 211, 261, 261, 270, 270, 285, 285, 294, 294, 342, 342, 355, 355, 432, 432, 440, 440], "X": [131, 155, 169, 171, 195, 204, 229, 233, 237, 244, 261, 262, 279, 279, 314, 316, 347, 349, 366, 372, 434, 437, 449, 461], "M": [150, 150, 171, 171, 205, 205, 216, 216, 237, 237, 265, 265, 282, 282, 309, 309, 331, 331, 366, 366, 442, 442, 448, 448]}, "dispersion_cm-1": {"(ζ, 0, 0)": {"ζ = 0": [0, 0, 0, 201, 208, 225, 228, 233, 237, 254, 269, 287, 324, 329, 330, 337, 343, 348, 355, 356, 403, 451, 460, 461], "ζ = 1/8*": [41, 44, 68, 198, 209, 219, 226, 232, 238, 258, 263, 286, 320, 324, 330, 334, 344, 346, 357, 360, 406, 450, 459, 462], "ζ = 1/4*": [81, 86, 131, 188, 206, 208, 223, 228, 239, 254, 264, 282, 311, 315, 321, 336, 339, 347, 361, 366, 414, 447, 459, 462], "ζ = 3/8*": [118, 125, 168, 186, 193, 202, 218, 226, 233, 259, 261, 280, 301, 304, 311, 324, 343, 348, 366, 370, 424, 441, 460, 462], "ζ = 1/2": [148, 148, 160, 160, 206, 206, 223, 223, 241, 241, 272, 272, 296, 296, 313, 313, 347, 347, 369, 369, 433, 433, 462, 462]}, "(ζ, ζ, 0)": {"ζ = 0": [0, 0, 0, 201, 208, 225, 228, 233, 237, 254, 269, 287, 324, 329, 330, 337, 343, 348, 355, 356, 403, 451, 460, 461], "ζ = 1/8*": [53, 60, 99, 197, 211, 214, 225, 229, 238, 257, 261, 279, 313, 321, 331, 334, 340, 348, 356, 363, 410, 450, 458, 461], "ζ = 1/4*": [101, 112, 176, 186, 200, 210, 217, 228, 232, 248, 255, 267, 297, 305, 320, 327, 331, 345, 363, 371, 423, 446, 455, 459], "ζ = 3/8*": [139, 146, 168, 179, 202, 206, 216, 228, 235, 243, 252, 275, 281, 288, 306, 315, 329, 337, 366, 371, 435, 442, 450, 453], "ζ = 1/2": [150, 150, 171, 171, 205, 205, 216, 216, 237, 237, 265, 265, 282, 282, 309, 309, 331, 331, 366, 366, 442, 442, 448, 448]}, "(ζ, ζ, ζ)": {"ζ = 0": [0, 0, 0, 201, 208, 225, 228, 233, 237, 254, 269, 287, 324, 329, 330, 337, 343, 348, 355, 356, 403, 451, 460, 461], "ζ = 1/8*": [66, 70, 121, 201, 206, 217, 225, 230, 237, 253, 262, 279, 311, 319, 327, 332, 339, 350, 355, 366, 412, 448, 458, 460], "ζ = 1/4*": [117, 128, 188, 195, 207, 212, 219, 228, 235, 241, 257, 264, 299, 306, 310, 319, 326, 351, 360, 370, 425, 442, 452, 456], "ζ = 3/8*": [132, 143, 184, 193, 202, 206, 211, 217, 245, 252, 259, 275, 287, 293, 303, 308, 324, 344, 357, 363, 431, 436, 443, 446], "ζ = 1/2": [128, 128, 184, 184, 204, 204, 211, 211, 261, 261, 270, 270, 285, 285, 294, 294, 342, 342, 355, 355, 432, 432, 440, 440]}}, "density_of_states": {"bin_width_cm-1": 25, "percent_of_modes": [0, 0, 0, 1, 2, 4, 4, 7, 12, 9, 9, 8, 10, 9, 8, 0, 1, 10, 6]}, "mean_frequency_cm-1": 287, "mean_frequency_by_element_cm-1": {"Fe": 252, "Si": 322}, "debye_temperature_of_the_mean_frequency_K": 551, "widest_gap_cm-1": 29, "branch_groups": [{"branches": 20, "range_cm-1": [0, 374], "kinetic_energy_percent": {"Fe": 56, "Si": 44}}, {"branches": 4, "range_cm-1": [403, 463], "kinetic_energy_percent": {"Si": 79, "Fe": 21}}], "zero_point_energy_meV_per_atom": 53.4, "vibrational_free_energy_meV_per_atom": {"50 K": 53, "100 K": 52, "200 K": 44, "298 K": 27, "600 K": -64, "1000 K": -243}, "vibrational_entropy_J_per_K_mol_atoms": {"50 K": 0.5, "100 K": 3.6, "200 K": 12.7, "298 K": 20.5, "600 K": 36.4, "1000 K": 48.8}, "isochoric_heat_capacity_J_per_K_mol_atoms": {"50 K": 1.7, "100 K": 8.3, "200 K": 17.6, "298 K": 21.1, "600 K": 23.9, "1000 K": 24.6}, "isochoric_specific_heat_at_298_K_J_per_g_K": 0.502, "mean_on_site_force_constant_N_per_m": {"Fe": 231, "Si": 187}, "rms_displacement_along_one_axis_at_298_K_Å": {"Fe": 0.058, "Si": 0.066}, "rms_displacement_along_one_axis_at_0_K_Å": {"Fe": 0.037, "Si": 0.046}}, "measured": ["The measured heat capacity is 24.09 J/(K·mol of atoms), at 298 K, by adiabatic calorimetry (Acker et al., Journal of Chemical Thermodynamics, 1999).", "The measured highest infrared-active phonon that isn't an LO mode is 454 cm⁻¹, the highest infrared-active mode, at 4 K, by infrared reflectivity, on a single crystal (Damascelli et al., arXiv:cond-mat/9706155, 1997).", "A measured heat capacity is at constant pressure, and so tends to lie above one at constant volume. It also includes any share of the spins and of the conduction electrons.", "A measured frequency includes anharmonicity, which a harmonic one leaves out, and a mode that the measurement doesn't see can lie higher.", "Measured: Debye temperature 680 K (B20, from elastic constants).", "Measured: Debye temperature 680 K (single crystal, from elastic constants, from measured low-temperature elastic constants).", "Measured: heat capacity 11.4 cal/(mol K), or 23.8 J/(K·mol of atoms) (298 K).", "Measured: heat capacity 11.6 cal/(mol K) (293 K).", "Measured: heat capacity 11.4 cal/(mol K) (298 K).", "Measured: highest zone-centre phonon 436 cm⁻¹ (cubic B20, Raman scattering).", "Measured: highest zone-centre phonon 466 cm⁻¹ (cubic, single crystal, 20 K, infrared reflectivity with Kramers-Kronig analysis).", "Measured: standard entropy 44.7 J/(mol K) (298 K).", "Measured: standard entropy 22.4 J/(K·mol of atoms) (298 K).", "Measured: standard entropy 11 cal/(mol K) (298 K)."], "structure": {"cell": {"a": 4.445}, "sites": [["Fe", "4a", 0.1109, 0.1109, 0.1109], ["Si", "4a", 0.4052, 0.4052, 0.4052]], "relaxed_in": "r²SCAN", "starting_structure": "a calculated one from the Materials Project"}, "ground_state": {"method": "r²SCAN", "program": "dft", "energy_above_hull_meV_per_atom": 0, "magnetic_order": "antiferromagnetic", "kind_of_order_is_decided_in_this_method": false}, "notes_on_the_results": {"notes": ["The zone's boundary is listed only where a wave doubles the cell. The softest mode there has 72% of its kinetic energy on Fe and 28% on Si. Fe moves furthest.", "The forces are those of its calculated antiferromagnetic order at 0 K.", "The remaining notes are on the crystal's structure and ground state.", "The magnetic order is undecided, since the lowest states are too close to rank with confidence.", "In its magnetic order, a distortion strains the crystal by up to 1.5% and shifts atoms by up to 0.05 Å, which is averaged out in the structure that is given."]}, "run_times": {"this_property": ["r²SCAN single point, 109 runs (spin-polarised): from 70 s (16 atoms, 512 k-points) to 9.9 min (32 atoms, 256 k-points) on 16 vCPUs, summing to 9.3 h.", "phonopy, phonon spectrum and thermal properties from given force constants (8 atoms): 2 s on 4 vCPUs (Intel Xeon).", "phonopy, phonon density of states from given force constants (8 atoms): 1 s on 4 vCPUs (Intel Xeon).", "phonopy, phonon dispersion from given force constants (8 atoms): 1 s on 4 vCPUs (Intel Xeon).", "Together these used 149 vCPU-hours."]}}